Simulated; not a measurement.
{"formula": "In4(P2S6)3", "space_group": "P2_1/c", "property": "relaxed structure and ground state", "method": {"name": "vdW-DF-cx", "program": "VASP 6.6.1", "in_general": "The crystal is relaxed with density functional theory in VASP, a plane-wave PAW code, using vdW-DF-cx, a nonlocal van der Waals functional, with spin. DFT starts from a learned potential's guess (PET-MAD or PET-OMat) where that lies near the starting structure, and from the starting structure too where the guess goes far. A few collinear magnetic orders are tried wherever a moment survives, and the relaxation keeps the starting symmetry unless such an order lowers it. All this is at 0 K, for perfectly ordered crystals, without zero-point energy, spin–orbit coupling or a Hubbard U. VASP gives the energies, forces and stresses, and our own optimiser moves the atoms and the cell, with the stress corrected for the finite cutoff."}, "notes": ["Its formula, as written here, counts as 2 formula units."], "structure": {"cell": {"a": 6.799, "b": 10.519, "c": 18.193, "beta": 107.36}, "sites": [["In", "4e", 0.0004, 0.1493, 0.3239], ["In", "4e", 0.0019, 0.1791, 0.0111], ["P", "4e", 0.171, 0.0095, 0.8535], ["P", "4e", 0.1733, 0.5135, 0.686], ["P", "4e", 0.1725, 0.0033, 0.5162], ["S", "4e", 0.2511, 0.5067, 0.5835], ["S", "4e", 0.2501, 0.5127, 0.9178], ["S", "4e", 0.2509, 0.1754, 0.9171], ["S", "4e", 0.2552, 0.0218, 0.7561], ["S", "4e", 0.2555, 0.659, 0.0828], ["S", "4e", 0.2616, 0.6541, 0.4128], ["S", "4e", 0.2608, 0.6741, 0.7478], ["S", "4e", 0.2623, 0.1509, 0.2441], ["S", "4e", 0.2636, 0.1558, 0.5867]], "relaxed_in": "vdW-DF-cx", "starting_structure": "a measured one from the Crystallography Open Database", "before_relaxation": {"space_group": "P2_1/c", "cell": {"a": 6.842, "b": 10.528, "c": 18.266, "beta": 107.67}, "sites": [["In", "4e", 0.0017, 0.1505, 0.3237], ["In", "4e", 0.0024, 0.1801, 0.012], ["P", "4e", 0.1702, 0.008, 0.8538], ["P", "4e", 0.1697, 0.5129, 0.6851], ["P", "4e", 0.1706, 0.0023, 0.5161], ["S", "4e", 0.2454, 0.5045, 0.5837], ["S", "4e", 0.2462, 0.5104, 0.918], ["S", "4e", 0.2476, 0.1735, 0.9162], ["S", "4e", 0.2523, 0.0173, 0.7567], ["S", "4e", 0.2518, 0.6574, 0.0814], ["S", "4e", 0.259, 0.6532, 0.4138], ["S", "4e", 0.2588, 0.674, 0.7457], ["S", "4e", 0.261, 0.149, 0.2445], ["S", "4e", 0.2622, 0.155, 0.5847]]}}, "values": {"volume_Å3_per_atom": 22.18, "density_g_per_cm3": 3.27, "formation_energy_eV_per_atom": -0.396, "band_gap_eV": 1.51, "least_direct_gap_eV": 1.58, "magnetic_order": "none"}, "measured": ["Measured at an unlisted temperature: a = 6.842 Å, b = 10.528 Å, c = 18.266 Å and β = 107.67° (Diehl and Carpentier, Acta Crystallographica B 34, 1097, 1978; COD 2106499). The relaxed volume is 0.9% smaller. In the measured cell, the relaxed fractional coordinates put every atom within 0.06 Å of its measured place."], "notes_on_the_results": {"notes": ["Relaxed In₄(P₂S₆)₃ (its formula unit is taken as In₂P₃S₉): space group P2_1/c, 56 atoms in the primitive cell, 22.18 Å³ per atom, 3.27 g/cm³", "Neighbours: In1 and In2 have 6 S at 2.57 to 2.77 Å [InS₆ octahedron, angles 80 to 105°]. P1, P2 and P3 have 3 S at 2.02 to 2.09 Å and 1 P at 2.24 Å. S1, S3 and S5 have 1 P at 2.07 to 2.09 Å and 2 In at 2.66 to 2.77 Å. S2, S4, S6, S7, S8 and S9 have 1 P at 2.02 to 2.03 Å and 1 In at 2.57 to 2.64 Å (P–S–In 97 to 106°). The shortest In–In distance is 3.79 Å.", "The strongest bonds, judged by their lengths, form layers, and the shortest contact between those is S–S at 3.66 Å.", "Formation energy: −0.396 eV per atom, from tetragonal In (space group I4/mmm), black P (space group Cmce; measured enthalpies usually start from red P or else from white P, which lies higher) and orthorhombic S₈ (space group Fddd).", "Magnetism: no moments survive from a start with parallel spins.", "Band gap (vdW-DF-cx): 1.51 eV, indirect, from the zone-boundary point k = (0.5, 0, 0) to Γ. The least direct gap is 1.58 eV, at Γ. Here k is in the reciprocal axes of the conventional cell."]}, "run_times": {"this_calculation": ["The learned potential PET-MAD, first guess at the structure, which DFT may not use (56 atoms): 12 s on 4 vCPUs (Intel Xeon).", "VASP, vdW-DF-cx single point (56 atoms, 4 k-points, spin-polarised, light settings): 8.9 min on 32 vCPUs (AMD EPYC).", "The learned potential PET-OMat, finite-difference Hessian to precondition DFT's relaxation, 2 runs (56 atoms): 31 to 33 s each on 4 vCPUs (AMD EPYC).", "VASP, vdW-DF-cx relaxation, 2 runs (56 atoms): 20 min (24 k-points, 3 steps) and 34 min (4 k-points, 8 steps) on 32 vCPUs (AMD EPYC).", "VASP, vdW-DF-cx single point with band energies (56 atoms, 12 k-points, bands at 46 k-points): 28 min on 32 vCPUs (AMD EPYC).", "Together these used 49 vCPU-hours."]}}